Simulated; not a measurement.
{"formula": "Hg2InF8", "space_group": "C2/m", "property": "magnetic ground state among collinear orders", "method": {"name": "r²SCAN+rVV10", "program": "dft", "known_error": "On insulators without a U in our tests, it told rightly whether a magnet has a net moment or is an antiferromagnet in 124 of 135, missed measured ordered moments by 0.4 μB on average, and gave an order to 9 of 22 that really have none. Its competing phases and elements may have used any of our builds. Put on one zero, their energies agreed within 0.13 meV per atom in nine of ten, but about one magnetic run in fifty ended in another state."}, "notes": ["The moments are spins alone, and a site's is that within a sphere whose radius is about 0.4 of its atom's shortest bond.", "A label such as F1 counts that element's sites, in the structure's order.", "The values with spin–orbit coupling rest on a further run, with no atom moved and the spins started along c. All the others leave it out."], "caution": "Some of these results are doubtful; see the notes after them.", "values": {"magnetic_order": "ferromagnetic", "kind_of_order_is_decided_in_this_method": false, "net_moment_μB_per_formula_unit": 1.0, "magnetisation_T": 0.072, "site_moments_μB": {"Hg": 0.17, "F1": 0.05, "F2": 0.21, "F3": 0.04}, "with_spin_orbit": {"sizes_of_spin_moments_μB": {"Hg": 0.16, "F": {"from": 0.03, "to": 0.19}}, "net_spin_moment_μB_per_formula_unit": 0.93}, "without_it_on_the_same_k_points": {"sizes_of_spin_moments_μB": {"Hg": 0.17, "F": {"from": 0.04, "to": 0.21}}, "net_spin_moment_μB_per_formula_unit": 1.0}, "list_of_orders": [{"order": "parallel spins", "energy_meV_per_magnetic_atom": 0}, {"order": "spins opposed in none of the Hg–Hg pairs at 3.83 Å and all at 4.83 Å", "energy_meV_per_magnetic_atom": 0.1}, {"order": "spins opposed in half of the Hg–Hg pairs at 3.83 Å and none at 4.83 Å", "energy_meV_per_magnetic_atom": 1.2}, {"order": "spins opposed in half of the Hg–Hg pairs at 3.83 Å and all at 4.83 Å", "energy_meV_per_magnetic_atom": 1.4}]}, "structure": {"cell": {"a": 9.303, "b": 7.226, "c": 4.999, "beta": 105.28}, "sites": [["Hg", "4i", 0.3206, 0, 0.5526], ["In", "2a", 0, 0, 0], ["F", "4i", 0.1654, 0, 0.7955], ["F", "4i", 0.4373, 0, 0.2376], ["F", "8j", 0.1321, 0.187, 0.2734]], "relaxed_in": "r²SCAN+rVV10", "starting_structure": "a calculated one from the Alexandria database"}, "ground_state": {"method": "r²SCAN+rVV10", "program": "dft", "energy_above_hull_meV_per_atom": 76}, "notes_on_the_results": {"notes": ["By their coarse meshes of k-points, the list's energies can be several meV off.", "Started from a learned potential's guess instead, DFT relaxes the crystal into another form, with space group C2/m and 14.02 Å³ per atom, which is 11 meV per atom lower, and which the energy above the hull doesn't count. That form is ferromagnetic, with moments of up to 0.16 μB within atomic spheres.", "The magnetic order is undecided, since the lowest states are too close to rank with confidence. One of them has opposed spins and no net moment, and the values are for another.", "This is the lowest state found from 13 collinear starts. The list's distances and energies, per Hg, are from rougher runs with fewer k-points, on the structure relaxed from parallel spins. With the two compared states relaxed and with the full k-points, the best other state lies 0.1 meV per Hg higher. The gap depends on the order: in r²SCAN+rVV10 and on the same k-points, another state, with opposed spins and no net moment, has a gap that is 0.15 eV wider. The list leaves out further states, from +2.3 up.", "In r²SCAN+rVV10, a gap as narrow as this crystal's is often half the real one, or less."]}}